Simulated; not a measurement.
{"formula": "Rb2Cu2NpTe4", "space_group": "C2/m", "property": "electric field gradients and quadrupole couplings", "method": {"name": "r²SCAN+rVV10", "program": "dft", "known_error": "In our tests on 74 crystals, none a known magnet or with a U, 83 quadrupole couplings lay typically 10% from the measured ones, but small ones can be far off, and in four salts with nearly degenerate d orbitals Fe's Mössbauer splittings were mostly 1.6 to 3 times too large."}, "notes": ["The gradients are for atoms at rest. Vzz is the tensor's principal value of largest size. A coupling is the size of eQVzz/h, for the isotope's tabulated quadrupole moment Q (Stone, IAEA, INDC(NDS)-0833, 2021). A site's number counts its element's sites in the structure's order.", "Spin–orbit coupling is left out, which can move the gradients at and beside Np and Te. In our tests it moved some heavy elements' by next to nothing, and Bi's in Bi₂Se₃ by over half.", "The gradients are those of the magnetic state, whose order, uneven filling of the orbitals or slight distortion can give a site a gradient or an asymmetry that the structure's symmetry forbids. Where it makes a site's atoms differ, the largest is given. An NQR line leaves out the hyperfine field of that order, which would split it.", "The remaining notes are on the crystal's structure and ground state.", "A partly filled 5f shell has several states in r²SCAN, and a calculation can end in one that is up to 0.1 eV per atom above the lowest, with another gap and another ranking of the magnetic orders.", "The ground state's moments on neptunium are the spins alone, without the orbital moments that spin–orbit coupling brings. The real moments on neptunium, and their order, may be quite different, or they may vanish.", "r²SCAN+rVV10 can choose the wrong magnetic order, or give one to a crystal that really has none."], "caution": "Some of these results are doubtful; see the notes after them.", "values": {"sites": {"Rb": {"Vzz_1e21_V_per_m2": -2.26, "asymmetry": 0.04, "isotope": "87Rb", "quadrupole_coupling_size_MHz": 7.29, "highest_NQR_line_MHz": 3.65}, "Cu": {"Vzz_1e21_V_per_m2": -1.21, "asymmetry": 0.69, "Vzz_axis": "along b", "isotope": "63Cu", "quadrupole_coupling_size_MHz": 6.42, "highest_NQR_line_MHz": 3.46}, "Np": {"Vzz_1e21_V_per_m2": null}, "Te1": {"Vzz_1e21_V_per_m2": -11.9, "asymmetry": 0.05}, "Te2": {"Vzz_1e21_V_per_m2": 12.9, "asymmetry": 0.15}}}, "structure": {"cell": {"a": 15.854, "b": 4.36, "c": 8.569, "beta": 109.13}, "sites": [["Rb", "4i", 0.1356, 0, 0.5588], ["Cu", "4i", 0.3188, 0, 0.0111], ["Np", "2a", 0, 0, 0], ["Te", "4i", 0.2005, 0, 0.1729], ["Te", "4i", 0.4776, 0, 0.2355]], "relaxed_in": "r²SCAN+rVV10", "starting_structure": "a calculated one from the Alexandria database"}, "ground_state": {"method": "r²SCAN+rVV10", "program": "dft", "energy_above_hull_meV_per_atom": 3, "magnetic_order": "antiferromagnetic"}, "notes_on_the_results": {"notes": ["In 10²¹ V/m², Vzz comes out as +0.86 (asymmetry 0.81) at Np. That isn't given as a value, since the f shell may be partly filled, and this calculation can't be relied on for which of its orbitals are filled.", "By Löwdin's projections, Cu's d orbitals hold 9.82 electrons, and dxy + dx²−y² − (dxz + dyz)/2 − dz² is −0.02, with z along the axis of Vzz. These counts move charge from anions to cations, so they compare only between sites with like neighbours, and to about 0.03 electron. A positive imbalance makes Vzz more positive, but uneven p orbitals, which aren't counted, often outweigh it.", "Where the asymmetry is near 1, Vzz's sign and axis say little.", "The remaining notes are on the crystal's structure and ground state.", "The ground state's band edges weren't searched for again with spin–orbit coupling, so its gap with that may be too wide.", "In r²SCAN+rVV10, a gap as narrow as this crystal's is often half the real one, or less."]}, "run_times": {"this_property": ["r²SCAN+rVV10 single point with electric field gradients (18 atoms, 200 k-points, spin-polarised): 5.2 min on 16 vCPUs (Intel Xeon).", "r²SCAN+rVV10 single point (18 atoms, 200 k-points, spin-polarised): 8.2 min on 16 vCPUs (Intel Xeon).", "Together these used 3.6 vCPU-hours."]}}